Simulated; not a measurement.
{"formula": "CoSO4", "space_group": "I-4", "property": "band gap", "method": {"name": "HSE06, without phonons or spin–orbit coupling", "program": "dft", "known_error": "In our tests on 44 magnetic insulators of 3d metals, HSE06 missed the measured gap, mostly an edge of absorption, by 0.7 eV on average, and was usually too wide."}, "notes": ["Whether the gap is direct is judged in the zone of the magnetic cell, which is twice as large as the crystal's primitive cell and folds its bands.", "Excitations within a partly filled d shell can absorb light far below this gap.", "The remaining notes are on the crystal's structure and ground state.", "r²SCAN+U can choose the wrong magnetic order, or give one to a crystal that really has none."], "values": {"band_gap_eV": 5.24, "gap_type": "indirect", "least_direct_gap_eV": 5.32, "sizes_of_the_largest_moments_within_atomic_spheres_μB": {"Co": 2.56}}, "measured": ["Measured on CoSO4 (β, Pnma): ordered moment 3.8 μB (for Co, 4.2 K).", "Measured on CoSO4 (β, Pnma): ordered moment 3.2 μB (powder, for Co, non-collinear antiferromagnetic state, low temperature, neutron diffraction)."], "structure": {"cell": {"a": 5.022, "c": 7.3}, "sites": [["Co", "2a", 0, 0, 0], ["S", "2c", 0, 0.5, 0.25], ["O", "8g", 0.1958, 0.3549, 0.364]], "relaxed_in": "r²SCAN+U (U = 2.3 eV on Co)", "starting_structure": "a calculated one from the Open Quantum Materials Database"}, "ground_state": {"method": "r²SCAN+U", "program": "dft", "energy_above_hull_meV_per_atom": 49, "band_gap_eV": 4.05, "magnetic_order": "antiferromagnetic"}, "notes_on_the_results": {"notes": ["The remaining notes are on the crystal's structure and ground state.", "The crystal lies 49 meV per atom above another structure of this formula, one from the Materials Project in space group Cmcm."]}, "run_times": {"this_property": ["HSE06 single point (12 atoms, 32 k-points, spin-polarised): 47 s on 16 vCPUs (Intel Xeon)."]}}